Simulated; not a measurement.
{"formula": "Sr3CoPtO6", "space_group": "C2/c", "property": "vacancy", "of": {"defect": "O vacancy", "charge": 0}, "method": {"name": "r²SCAN+U (U = 2.3 eV on Co) supercell, relaxed in a fixed cell", "program": "dft", "known_error": ""}, "notes": ["Only the neutral defect was calculated, though in a crystal with a gap a charged one may cost less.", "An element's sites are numbered in the order in which the structure lists them.", "The values leave out spin–orbit coupling.", "The remaining notes are on the crystal's structure and ground state.", "In our tests on oxides, the gap in r²SCAN with a U missed measured ones by 0.5 eV on average, and was about as often too wide as too narrow.", "r²SCAN+U can choose the wrong magnetic order, or give one to a crystal that really has none.", "With a U, an order of the d orbitals can distort a crystal far more than it really does."], "caution": "The crystal's structure or ground state is in some doubt; see the notes after the results.", "structure": {"cell": {"a": 9.334, "b": 9.603, "c": 6.679, "beta": 92.2}, "sites": [["Sr", "4e", 0, 0.1129, 0.25], ["Sr", "8f", 0.1836, 0.4312, 0.3859], ["Co", "4e", 0, 0.746, 0.25], ["Pt", "4c", 0.25, 0.25, 0], ["O", "8f", 0.0589, 0.3453, 0.0355], ["O", "8f", 0.1269, 0.0873, 0.9058], ["O", "8f", 0.2234, 0.3158, 0.7131]], "relaxed_in": "r²SCAN+U (U = 2.3 eV on Co)", "starting_structure": "a calculated one from the Materials Cloud three-dimensional crystals database, as copied in the data set Massive Atomic Diversity"}, "values": {"formation_energy_with_its_atom_put_in_its_element_eV": null, "element_as": null, "change_of_net_moment_muB": null}, "ground_state": {"method": "r²SCAN+U", "program": "dft", "energy_above_hull_meV_per_atom": 0, "magnetic_order": "ferromagnetic", "kind_of_order_is_decided_in_this_method": false}, "notes_on_the_results": {"notes": ["Its energy isn't settled. It changes how the orbitals are filled over 5.0 Å away, so the supercell has left the crystal's state. In a supercell of 88 atoms that repeats every 11.3 Å, the calculation gave 3.36 eV for the vacancy on O3, against O₂'s fitted energy. A lone vacancy's energy in this crystal may be very different, so nothing here counts as a value. A learned potential (PET-OMat) gave DFT its first guess.", "The remaining notes are on the crystal's structure and ground state.", "The crystal's relaxation began in space group R-3c with 22 atoms in the primitive cell, and didn't keep that symmetry.", "The magnetic order is undecided, since the lowest states are too close to rank with confidence.", "The gap depends on the order: in r²SCAN+U and on the same k-points, another state, with opposed spins and no net moment, has a gap that is 0.17 eV wider."]}, "run_times": {"this_property": ["The learned potential PET-OMat, relaxations of a supercell with a vacancy (87 atoms, 3 defect positions): 71 s on 16 vCPUs (AMD EPYC).", "r²SCAN+U relaxation in a fixed cell, 10 runs (4 k-points, spin-polarised): from 1.7 min (87 atoms, 8 steps) to 12 min (87 atoms, 14 steps) on 16 vCPUs, summing to 74 min.", "r²SCAN+U single point (22 atoms, 16 k-points, spin-polarised): 31 s on 4 vCPUs (Intel Xeon).", "r²SCAN+U single point, 5 runs (spin-polarised): from 22 s (22 atoms, 64 k-points) to 9.3 min (88 atoms, 16 k-points) on 16 vCPUs, summing to 19 min.", "Together these used 25 vCPU-hours.", "Its runs, timed or not, include those on the perfect crystal, but not any shared ones behind its element's energy."]}}